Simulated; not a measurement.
{"formula": "C15H12S4", "space_group": "P2_12_12", "property": "relaxed structure and formation energy", "method": {"name": "r²SCAN+rVV10", "program": "dft", "known_error": "On molecular and organic crystals with hydrogen in our tests, none with a Hubbard U, it put 14 formation energies 0.1 eV per atom below their measured enthalpies, and made volumes 5% too small, on average. Its competing phases and elements may have used any of our builds. Put on one zero, their energies agreed within 0.13 meV per atom in nine of ten, but about one magnetic run in fifty ended in another state."}, "notes": ["The hull is built from a list of measured and predicted phases of these elements, in the same method. Most of those were relaxed by a learned potential and then loosely by DFT, which in a few left the potential's cell as it was.", "The formation energy leaves out zero-point energy, which matters with so much hydrogen.", "The cohesive energy is relative to free atoms, and not to free molecules.", "An organic compound can lie far above the hull and still keep, since its bonds change only over high barriers.", "The groups are judged by their atoms' distances, and leave out bonds to metals.", "A label such as C1 counts that element's sites, in the structure's order.", "The formation energy is relative to graphite, H₂ molecules and orthorhombic S₈.", "Our list of phases has no other structure of this formula, so none was compared."], "caution": "Some of these results are doubtful; see the notes after them.", "values": {"formation_energy_eV_per_atom": 0.05, "energy_above_hull_meV_per_atom": 175, "cohesive_energy_eV_per_atom": 4.98, "band_gap_eV": 1.75, "gap_is_direct": false, "least_direct_gap_eV": 1.88, "density_g_per_cm3": 1.57, "volume_Å3_per_atom": 10.96, "magnetic_order": "none", "covalent_groups_of_non_metals_per_formula_unit": {"C15H12S4": 1}, "dimensions_of_bonding": 0, "is_polar": false, "nearest_neighbours_Å": {"C–H": 1.08, "C–C": 1.38, "C–S": 1.65}, "neighbours": {"C1": "2 H at 1.09 Å (112° apart) and 2 S at 1.79 Å (S–C–S 117°)", "C2, C3, C6, C7 and C8": "1 H at 1.08 Å and 2 C at 1.38 to 1.40 Å (C–C–C 120 to 121°)", "C4": "1 C at 1.47 Å and 2 S at 1.65 and 1.75 Å", "C5": "3 C (2 at 1.40 and 1 at 1.47 Å)", "H1, H2, H3, H4, H5 and H6": "1 C at 1.08 to 1.09 Å", "S1": "2 C at 1.75 and 1.79 Å (103° apart)", "S2": "1 C at 1.65 Å"}, "lowest_mixture_of_other_formulas": [{"formula": "CH4", "space_group": "I-43m", "share_of_atoms": 0.484, "formation_energy_eV_per_atom": -0.258, "structure_is_from": "the Materials Project"}, {"formula": "C", "share_of_atoms": 0.387}, {"formula": "S", "share_of_atoms": 0.129}], "energy_above_that_mixture_meV_per_atom": 175}, "structure": {"cell": {"a": 11.495, "b": 14.403, "c": 4.105}, "sites": [["C", "2a", 0, 0, 0.1852], ["C", "4c", -0.0002, 0.2819, 0.7471], ["C", "4c", -0.0015, 0.3643, 0.9212], ["C", "4c", 0.1055, 0.1404, 0.5429], ["C", "4c", 0.1025, 0.2297, 0.7181], ["C", "4c", 0.0997, 0.3969, 0.0672], ["C", "4c", 0.2042, 0.2643, 0.8632], ["C", "4c", 0.2028, 0.3472, 0.0343], ["H", "4c", 0.0824, 0.5976, 0.9431], ["H", "4c", 0.0802, 0.7407, 0.632], ["H", "4c", 0.0771, 0.0119, 0.036], ["H", "4c", 0.0987, 0.4604, 0.2091], ["H", "4c", 0.2183, 0.8729, 0.8527], ["H", "4c", 0.2163, 0.7245, 0.1586], ["S", "4c", 0.0316, 0.8966, 0.4123], ["S", "4c", 0.2246, 0.0786, 0.4847]], "relaxed_in": "r²SCAN+rVV10", "before_relaxation": {"source": "a measured one from the Crystallography Open Database", "space_group": "P2_12_12", "cell": {"a": 11.58, "b": 14.644, "c": 4.271}, "sites": [["C", "2a", 0, 0, 0.208], ["C", "4c", 0.014, 0.2841, 0.7087], ["C", "4c", 0.0161, 0.3664, 0.8578], ["C", "4c", 0.1098, 0.1365, 0.5475], ["C", "4c", 0.1104, 0.2266, 0.71], ["C", "4c", 0.1127, 0.3936, 0.0173], ["C", "4c", 0.2071, 0.2553, 0.8762], ["C", "4c", 0.2082, 0.3383, 0.0279], ["H", "4c", 0.0497, 0.5949, 0.8508], ["H", "4c", 0.0541, 0.7345, 0.6023], ["H", "4c", 0.0654, 0.0109, 0.0747], ["H", "4c", 0.1136, 0.4509, 0.1211], ["H", "4c", 0.2251, 0.8572, 0.8603], ["H", "4c", 0.2267, 0.7172, 0.1147], ["S", "4c", 0.0274, 0.8978, 0.4274], ["S", "4c", 0.2261, 0.0744, 0.4909]]}}, "measured": ["Measured at 200 K: a = 11.580 Å, b = 14.644 Å and c = 4.271 Å (Liang et al., Acta Crystallographica E, 2008; COD 2220080). The relaxed volume is 6.2% smaller. In the measured cell, the relaxed fractional coordinates put the farthest atom 0.55 Å from its measured place."], "notes_on_the_results": {"notes": ["DFT reaches this structure both by itself and after a learned potential has taken the relaxation's first steps. No distortion of lower symmetry was looked for, except any that an order of spins or orbitals brings, so the crystal may be unstable against one.", "Its volume ends 6% smaller than in the measured structure from which it began. The calculation leaves out thermal and zero-point expansion.", "The strongest bonds, judged by their lengths, form separate C₁₅H₁₂S₄ groups, and the shortest contact between those is H–H at 2.27 Å. Between atoms other than H it is C–C at 3.44 Å.", "No moments survive from a start with parallel spins.", "The band gap is indirect, from Γ to the zone-boundary point k = (0, 0, 0.5). The least direct gap lies at the zone-boundary point k = (0, 0, 0.5). Here k is in the reciprocal axes of the conventional cell.", "In our tests on crystals of molecules, so narrow a gap in r²SCAN+rVV10 was typically 25 to 40% narrower than HSE06's, which may itself be too narrow."]}, "run_times": {"relaxation_and_ground_state": ["The learned potential PET-MAD, first guess at the structure, which DFT may not use (62 atoms): 23 s on 4 vCPUs (Intel Xeon).", "r²SCAN+rVV10 single point, 2 runs (62 atoms, 12 k-points, spin-polarised): 20 to 31 s each on 16 vCPUs (Intel Xeon).", "r²SCAN+rVV10 relaxation, 4 runs (62 atoms): from 17 s (12 k-points, 2 steps) to 66 s (12 k-points, 14 steps) on 16 vCPUs (Intel Xeon), summing to 2.7 min.", "r²SCAN+rVV10 single point with band energies, 3 runs (62 atoms, 12 k-points): from 14 s (bands at 16 k-points) to 57 s (bands at 46 k-points) on 16 vCPUs, summing to 95 s.", "Together these used 84 vCPU-minutes."]}}